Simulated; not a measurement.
{"material": "Hf0.5Zr0.5O2 with La on 12.5% of the cation sites and compensating vacancies on 3.12% of the O sites, stress-free", "series": ["Hf0.5Zr0.5O2 with 4 X on cation sites and 2 anion vacancies, in a cell of 32 formula units, stress-free: the element X changes", "Hf0.5Zr0.5O2 with 2n La on cation sites and n anion vacancies, in a cell of 32 formula units, stress-free: the number n changes", "Fluorite oxides with 4 La on cation sites and 2 anion vacancies, in a cell of 32 formula units, stress-free: the host changes"], "method": "Plane-wave PAW DFT in our DFT code, with static nuclei, in a neutral periodic cell of 32 formula units, Hf14Zr14La4O62. Structures were searched with the learned potential PET-MAD, which also proposed the steps, and relaxed on r²SCAN+rVV10's forces at the k-point (¼, ¼, ¼). Values in r²SCAN, PBEsol and LDA are each relaxed again in that functional, on its own lattice, and HSE06's are single points on the r²SCAN+rVV10 structures. Energies, gaps and charges are taken on four k-points that include Γ, after a search for lower electronic states, which also tries spin in the main method, and in the others if the gap is narrow. A gap is between the last filled and the first empty level there, a defect's included. The smooth cutoff is centred at 570 eV, or 510 eV in HSE06. The cell's edges are free and its angles held, but for the monoclinic phase's own. The polar phase's long axis is a, its polar and spacer layers alternate along b, and its polar axis is c. Space groups are those of the pure oxides. Each phase was tested for a plateau by relaxing its atoms further, towards 0.001 eV/Å, and then its cell if they moved, and any fall of over 0.5 meV per formula unit was kept. The cations are in one fixed quasi-random arrangement. Coordinations are Hoppe's effective ones, with their weighted bond lengths. PET-MAD tried each compensating vacancy or guest anion on each site in turn, separately in each stress-free phase. With several such vacancies that reaches only a few of their arrangements, so a phase's lowest one may lie several to tens of meV per formula unit under the one that is given. The search for the tetragonal phase leans against forms in which Hf and Zr lose their eighth bond, and of two searches for a sevenfold phase, one that keeps it whole is preferred to one that half collapses. Two cells' levels are lined up by the mean electrostatic potential at their O atoms. There is no vibrational, surface or interface energy.", "known_errors": ["The checks against measurements give mean differences, for r²SCAN+rVV10 unless another method is named. Our marks were set beforehand. A value's is in brackets, and changes between compositions or stresses have to be within 50% of their size, with 80% going the right way.", "The polar phase's lattice constants, against measured ones of HfO2 with Ce, Y or Zr and of ZrO2: 0.6% off on 16 values (mark 1%). This met our marks.", "The HSE06 gap, against a film of Hf0.5Zr0.5O2: 6% too high on 1 value (mark 10%). This met our marks.", "The tetragonal phase's energy over the monoclinic's at 0 K, against the heats of that change in hot HfO2 and ZrO2: 28% too high on 2 values (mark 30%); the change is 98% off. This missed our marks.", "Whether the dopants with which one lab found a high remanent polarisation (Y, La, Sr, Ba, Nd, Sm and Er) favour polar over monoclinic HfO2, at 6.25%, more than those with a low one (Al, Ga, In, Mg, Co and Ni): 42 of 42 pairs go the right way. This met our marks. The order within either group wasn't tested.", "Which way HfO2's phases move with more Y, Sr, Ba, Mg or Ce, against experiment: 5 of 6 go the right way. This met our marks. The wrong one is Mg's.", "Other dopants weren't checked, nor the effects of vacancies or strain.", "VASP's r²SCAN+rVV10 differs by 6% on 23 energies (of 36 meV per formula unit on average).", "In undoped crystals, on 33 energies (of 47 meV per formula unit on average), the differences from the RPA are 6% for r²SCAN+rVV10, 33% for r²SCAN, 13% for PBEsol, 35% for LDA and 50% for HSE06.", "A doped cell's stress-free phases are searched twice, the second time harder. So a lower form may remain.", "Another quasi-random arrangement of the dopants changed 84 energies between phases by 24% on average, and 28 meV per formula unit at most."], "doubts": ["Some of these results are doubtful; see the notes after them."], "energy_over_the_polar_phase_meV_per_formula_unit": {"monoclinic (P2₁/c)": {"r²SCAN+rVV10": -0.3, "r²SCAN": -15.9, "PBEsol": -15.6, "LDA": -1.3, "HSE06": -27.5, "methods_agree_on_the_sign": "too close to tell"}, "antipolar orthorhombic (Pbca)": {"r²SCAN+rVV10": -1.9, "r²SCAN": 1.1, "PBEsol": 0.2, "LDA": -1.9, "HSE06": 4.1, "methods_agree_on_the_sign": "too close to tell"}, "tetragonal (P4₂/nmc)": {"r²SCAN+rVV10": -29.7, "r²SCAN": -25.2, "PBEsol": -30.2, "LDA": -42.0, "HSE06": -27.5, "methods_agree_on_the_sign": "yes"}}, "lowest_of_these": {"r²SCAN+rVV10": "tetragonal", "r²SCAN": "tetragonal", "PBEsol": "tetragonal", "LDA": "tetragonal", "HSE06": "monoclinic or tetragonal (within 2 meV)"}, "r²SCAN+rVV10_over_the_polar_phase_in_two_other_quasi_random_arrangements_searched_once_meV_per_formula_unit": [{"monoclinic": 25.1, "antipolar": 0.7, "tetragonal": -22.5}, {"monoclinic": 1.4, "antipolar": -1.4, "tetragonal": -17.1}], "changes": {"from": "Hf0.5Zr0.5O2, stress-free", "the monoclinic (P2₁/c) phase's energy over the polar phase's, in meV per formula unit": {"r²SCAN+rVV10": 38.6, "r²SCAN": 39.8, "PBEsol": 40.8, "LDA": 42.9, "HSE06": 38.1, "methods_agree_on_the_sign": "yes"}, "the antipolar orthorhombic (Pbca) phase's energy over the polar phase's, in meV per formula unit": {"r²SCAN+rVV10": 14.9, "r²SCAN": 14.1, "PBEsol": 14.2, "LDA": 14.0, "HSE06": 14.6, "methods_agree_on_the_sign": "yes"}, "the tetragonal (P4₂/nmc) phase's energy over the polar phase's, in meV per formula unit": {"r²SCAN+rVV10": -83.6, "r²SCAN": -81.6, "PBEsol": -80.7, "LDA": -81.2, "HSE06": -81.7, "methods_agree_on_the_sign": "yes"}, "the polar phase's gap, in eV": {"r²SCAN+rVV10": -0.33, "r²SCAN": -0.34, "PBEsol": -0.32, "LDA": -0.39, "HSE06": -0.36, "methods_agree_on_the_sign": "yes"}, "the polar phase's last filled and first empty levels, in eV": {"HSE06": [0.0, -0.36]}}, "phases": {"polar orthorhombic (Pca2₁)": {"search": "PET-MAD relaxed 275 starts, of which 184 kept this phase, and r²SCAN+rVV10 refined 18.", "r²SCAN+rVV10": {"a_b_c_A": [5.287, 5.112, 5.16], "volume_per_cation_site_A3": 34.87, "by_element": {"La": {"coordination": 7.1, "bond_A": 2.43, "bader_charge_e": 2.15}, "Hf": {"coordination": 6.6, "bond_A": 2.131, "bader_charge_e": 2.73}, "Zr": {"coordination": 6.2, "bond_A": 2.131, "bader_charge_e": 2.67}, "O": {"coordination": 3.2, "bond_A": 2.144, "bader_charge_e": -1.36}}, "mean_anion_shifts_from_fluorite_A": {"tetragonal_along_a": 0.313, "polar_along_c": 0.224, "antipolar_along_c": 0.224}, "rms_shift_from_the_pure_phase_A": 0.29}, "r²SCAN": {"a_b_c_A": [5.308, 5.125, 5.172]}, "PBEsol": {"a_b_c_A": [5.279, 5.106, 5.149]}, "LDA": {"a_b_c_A": [5.228, 5.067, 5.11]}, "gap_eV": {"r²SCAN+rVV10": 4.25, "r²SCAN": 4.24, "PBEsol": 3.71, "LDA": 3.66, "HSE06": 5.36}, "lowest_sites_found": [{"what": "anion vacancy", "bonded_sites": ["Hf", "La", "Zr"], "nearest_dopant_A": 2.1, "nearest_vacancy_A": 6.0}, {"what": "anion vacancy", "bonded_sites": ["Hf", "Hf", "Hf", "Zr"], "nearest_dopant_A": 4.2, "nearest_vacancy_A": 6.0}]}, "monoclinic (P2₁/c)": {"search": "PET-MAD relaxed 219 starts, of which 194 kept this phase, and r²SCAN+rVV10 refined 11.", "r²SCAN+rVV10": {"a_b_c_A": [5.338, 5.193, 5.253], "angles_deg": [90.0, 90.0, 98.4], "volume_per_cation_site_A3": 36.02, "by_element": {"La": {"coordination": 6.6, "bond_A": 2.395, "bader_charge_e": 2.15}, "Hf": {"coordination": 6.4, "bond_A": 2.123, "bader_charge_e": 2.71}, "Zr": {"coordination": 6.5, "bond_A": 2.14, "bader_charge_e": 2.67}, "O": {"coordination": 3.3, "bond_A": 2.144, "bader_charge_e": -1.35}}}, "r²SCAN": {"a_b_c_A": [5.366, 5.214, 5.258], "angles_deg": [90.0, 90.0, 98.6]}, "PBEsol": {"a_b_c_A": [5.336, 5.193, 5.243], "angles_deg": [90.0, 90.0, 98.8]}, "LDA": {"a_b_c_A": [5.28, 5.15, 5.206], "angles_deg": [90.0, 90.0, 98.6]}, "gap_eV": {"r²SCAN+rVV10": 4.07, "r²SCAN": 4.11, "PBEsol": 3.6, "LDA": 3.57, "HSE06": 5.16}, "last_filled_and_first_empty_levels'_shifts_from_the_polar_phase_eV": {"HSE06": [0.0, -0.2]}, "lowest_sites_found": [{"what": "anion vacancy", "bonded_sites": ["Hf", "La", "Zr"], "nearest_dopant_A": 2.1, "nearest_vacancy_A": 5.6}, {"what": "anion vacancy", "bonded_sites": ["Hf", "Hf", "Zr"], "nearest_dopant_A": 3.6, "nearest_vacancy_A": 5.6}]}, "antipolar orthorhombic (Pbca)": {"search": "PET-MAD relaxed 171 starts, of which 171 kept this phase, and r²SCAN+rVV10 refined 15.", "r²SCAN+rVV10": {"a_b_c_A": [5.293, 5.076, 5.16], "volume_per_cation_site_A3": 34.66, "by_element": {"La": {"coordination": 7.0, "bond_A": 2.424, "bader_charge_e": 2.15}, "Hf": {"coordination": 6.6, "bond_A": 2.13, "bader_charge_e": 2.72}, "Zr": {"coordination": 6.5, "bond_A": 2.141, "bader_charge_e": 2.67}, "O": {"coordination": 3.2, "bond_A": 2.147, "bader_charge_e": -1.36}}}, "r²SCAN": {"a_b_c_A": [5.305, 5.093, 5.175]}, "PBEsol": {"a_b_c_A": [5.28, 5.074, 5.15]}, "LDA": {"a_b_c_A": [5.236, 5.034, 5.107]}, "gap_eV": {"r²SCAN+rVV10": 4.24, "r²SCAN": 4.25, "PBEsol": 3.75, "LDA": 3.73, "HSE06": 5.35}, "last_filled_and_first_empty_levels'_shifts_from_the_polar_phase_eV": {"HSE06": [-0.06, -0.06]}, "lowest_sites_found": [{"what": "anion vacancy", "bonded_sites": ["Hf", "La", "Zr"], "nearest_dopant_A": 2.0, "nearest_vacancy_A": 6.6}, {"what": "anion vacancy", "bonded_sites": ["Hf", "Hf", "La"], "nearest_dopant_A": 2.0, "nearest_vacancy_A": 6.6}]}, "tetragonal (P4₂/nmc)": {"search": "PET-MAD relaxed 243 starts, of which 187 kept this phase, and r²SCAN+rVV10 refined 18.", "r²SCAN+rVV10": {"a_b_c_A": [5.176, 5.159, 5.169], "volume_per_cation_site_A3": 34.5, "by_element": {"La": {"coordination": 7.6, "bond_A": 2.442, "bader_charge_e": 2.15}, "Hf": {"coordination": 6.7, "bond_A": 2.139, "bader_charge_e": 2.73}, "Zr": {"coordination": 6.6, "bond_A": 2.152, "bader_charge_e": 2.69}, "O": {"coordination": 3.3, "bond_A": 2.162, "bader_charge_e": -1.36}}, "rms_shift_from_the_pure_phase_A": 0.34, "share_of_Hf_and_Zr_with_eight_bonds_of_those_that_vacancies_allow": 0.43}, "r²SCAN": {"a_b_c_A": [5.189, 5.171, 5.188]}, "PBEsol": {"a_b_c_A": [5.165, 5.148, 5.158]}, "LDA": {"a_b_c_A": [5.122, 5.107, 5.112]}, "gap_eV": {"r²SCAN+rVV10": 4.36, "r²SCAN": 4.4, "PBEsol": 3.87, "LDA": 3.86, "HSE06": 5.52}, "last_filled_and_first_empty_levels'_shifts_from_the_polar_phase_eV": {"HSE06": [-0.03, 0.13]}, "lowest_sites_found": [{"what": "anion vacancy", "bonded_sites": ["Zr", "Zr", "Zr", "Zr"], "nearest_dopant_A": 4.2, "nearest_vacancy_A": 6.3}, {"what": "anion vacancy", "bonded_sites": ["Hf", "Hf", "Zr", "Zr"], "nearest_dopant_A": 4.2, "nearest_vacancy_A": 6.3}]}, "non-polar orthorhombic (Pbcn)": {"search": "PET-MAD relaxed 411 starts, of which 59 kept this phase, and r²SCAN+rVV10 refined 8.", "not_found": "In r²SCAN+rVV10 it relaxed to a structure nearer to the polar phase. It ended 0.22 Å rms from the pure polar phase, with 1 atom over 0.7 Å from its sites, and 20% of the way to the tetragonal phase. That end lies at +10.5 meV per formula unit from the polar phase."}}, "r²SCAN+rVV10_structure_of_the_polar_phase": {"cell_A": [[10.575, 0.0, 0.0], [0.0, 10.223, 0.0], [0.0, 0.0, 10.32]], "fractional_positions": {"La": "0.0095 0.0015 0.0096; 0.2438 0.4931 0.2439; 0.4980 0.4849 0.5041; 0.5044 0.7687 0.7481", "Hf": "0.0062 0.0117 0.4950; 0.9801 0.2476 0.7467; 0.0156 0.5112 0.5022; 0.9854 0.7398 0.2536; 0.2587 0.2381 0.4967; 0.2620 0.7463 0.4975; 0.5127 0.2412 0.2571; 0.4791 0.2246 0.7544; 0.5120 0.5116 0.9870; 0.4841 0.7433 0.2490; 0.7553 0.9924 0.7721; 0.7609 0.2482 0.9988; 0.7617 0.2512 0.5014; 0.7641 0.7403 0.9984", "Zr": "0.9762 0.2503 0.2545; 0.0149 0.5119 0.0027; 0.9870 0.7429 0.7454; 0.2318 0.0109 0.2594; 0.2236 0.0093 0.7390; 0.2613 0.2350 0.9844; 0.2402 0.5188 0.7424; 0.2671 0.7430 0.9974; 0.5126 0.0137 0.0103; 0.5044 0.0057 0.4937; 0.7392 0.0028 0.2569; 0.7303 0.5155 0.2436; 0.7569 0.5101 0.7606; 0.7611 0.7343 0.4942", "O": "0.1489 0.1599 0.1339; 0.1100 0.1511 0.3768; 0.1199 0.1499 0.6199; 0.1229 0.1612 0.8656; 0.0460 0.4150 0.1817; 0.1675 0.4054 0.4510; 0.0740 0.4134 0.6913; 0.1919 0.4173 0.9713; 0.1220 0.6668 0.1182; 0.1081 0.6477 0.3801; 0.1330 0.6505 0.6229; 0.1159 0.6383 0.8693; 0.0677 0.9141 0.2123; 0.1787 0.9201 0.4395; 0.0509 0.9158 0.6708; 0.1794 0.8941 0.9014; 0.3946 0.1505 0.1212; 0.3686 0.1038 0.3741; 0.3715 0.1162 0.6196; 0.3646 0.0960 0.8704; 0.3841 0.3421 0.3640; 0.3389 0.3569 0.6562; 0.4229 0.3465 0.9053; 0.3933 0.6204 0.1146; 0.3610 0.6294 0.3689; 0.3671 0.6202 0.6252; 0.3676 0.6079 0.8743; 0.3181 0.8559 0.1771; 0.4322 0.8427 0.4279; 0.3179 0.8639 0.6585; 0.4261 0.8515 0.9460; 0.6440 0.1406 0.1323; 0.6167 0.1344 0.3911; 0.6156 0.1439 0.8817; 0.5433 0.4043 0.1521; 0.6625 0.3756 0.3766; 0.5986 0.2865 0.6184; 0.6707 0.4001 0.9066; 0.6322 0.6456 0.1225; 0.6179 0.6461 0.3686; 0.6498 0.6060 0.6266; 0.6306 0.6366 0.8808; 0.5671 0.9148 0.1849; 0.6760 0.8998 0.4250; 0.5852 0.9945 0.6738; 0.6638 0.9007 0.9256; 0.8780 0.1276 0.1362; 0.8615 0.1111 0.3810; 0.8659 0.1076 0.6268; 0.8614 0.1268 0.8737; 0.8079 0.3592 0.1576; 0.9164 0.3509 0.4258; 0.8286 0.3532 0.6642; 0.9256 0.3562 0.9152; 0.8803 0.6174 0.1224; 0.8636 0.6031 0.3720; 0.8938 0.6115 0.6258; 0.8737 0.6140 0.8780; 0.8271 0.8554 0.1580; 0.9220 0.8446 0.4242; 0.7925 0.8301 0.6694; 0.8943 0.8566 0.8878"}}, "notes_on_the_results": {"doubts": ["The cell that is listed as tetragonal is so only on average. It has distorted with the cell's own period, and only 43% of the Hf and Zr that could have eight bonds keep them. An undistorted tetragonal phase would lie higher."]}, "run_times": ["one phase's search with PET-MAD, and its r²SCAN+rVV10 relaxations in our DFT code, 3 runs (94 atoms): 1,320 to 1,995 s each on 4 vCPUs (AMD EPYC).", "one phase's search with PET-MAD, and its r²SCAN+rVV10 relaxations in our DFT code, 17 runs (94 atoms): 728 to 6,401 s each on 8 vCPUs (AMD EPYC, Intel Xeon).", "tighter r²SCAN+rVV10 relaxations of the phases in our DFT code, 12 runs (94 atoms): 81 to 299 s each on 8 vCPUs (AMD EPYC, Intel Xeon).", "r²SCAN+rVV10 single points in our DFT code, with a search for lower electronic states and Bader charges (94 atoms): 976 s on 16 vCPUs (AMD EPYC).", "the phases, bands and saddle relaxed again in r²SCAN, in our DFT code, with steps from PET-MAD (94 atoms): 2,020 s on 8 vCPUs (AMD EPYC).", "tighter r²SCAN relaxations of the phases in our DFT code (94 atoms): 242 s on 8 vCPUs (AMD EPYC).", "r²SCAN single points in our DFT code, with a search for lower electronic states (94 atoms): 333 s on 16 vCPUs (AMD EPYC).", "the phases, bands and saddle relaxed again in PBEsol, in our DFT code, with steps from PET-MAD (94 atoms): 1,152 s on 8 vCPUs (AMD EPYC).", "tighter PBEsol relaxations of the phases in our DFT code (94 atoms): 290 s on 8 vCPUs (AMD EPYC).", "PBEsol single points in our DFT code, with a search for lower electronic states (94 atoms): 95 s on 16 vCPUs (AMD EPYC).", "the phases, bands and saddle relaxed again in LDA, in our DFT code, with steps from PET-MAD (94 atoms): 1,610 s on 8 vCPUs (AMD EPYC).", "tighter LDA relaxations of the phases in our DFT code (94 atoms): 207 s on 8 vCPUs (Intel Xeon).", "LDA single points in our DFT code, with a search for lower electronic states (94 atoms): 63 s on 16 vCPUs (AMD EPYC).", "HSE06 single points in our DFT code, with a search for lower electronic states (94 atoms): 59 s on one H200.", "r²SCAN+rVV10 single points in our DFT code, with a search for lower electronic states, 2 runs (94 atoms): 124 to 130 s each on 16 vCPUs (AMD EPYC)."]}